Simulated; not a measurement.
{"formula": "Zr2Nb4Al3C3", "space_group": "C2/c", "property": "Bader charges", "method": {"name": "r²SCAN, with Bader's analysis of the density", "program": "our DFT code", "known_error": "In our tests on over 100 crystals, our DFT code's and VASP's mean charges of an element differed by 0.01 e in the median, and by about 0.3 e at most, in perchlorates, where our DFT code's match a calculation with all the electrons."}, "notes": ["A Bader charge is not an oxidation state: in a salt it's usually smaller, and in an alloy it also counts how the atoms share the space.", "Our own script averages the atoms' charges, and gives any maximum of the density on a bond between two like atoms of a non-metal or metalloid to those atoms.", "Electrons between the atoms, as in an electride, count as an atom's unless the density has a maximum there."], "values": {"mean_charges_e": {"Zr": 1.59, "Nb": 1.02, "Al": -0.51, "C": -1.91}, "mean_basin_volumes_Å3": {"Zr": 14.9, "Nb": 14.8, "Al": 19.6, "C": 11.9}}, "structure": {"cell": {"a": 9.523, "b": 5.49, "c": 14.406, "beta": 102.99}, "sites": [["Zr", "8f", 0.0453, 0.0814, 0.895], ["Nb", "8f", 0.1111, 0.4102, 0.0825], ["Nb", "8f", 0.225, 0.4195, 0.4175], ["Al", "4e", 0, 0.4511, 0.25], ["Al", "8f", 0.2323, 0.147, 0.2511], ["C", "4c", 0.25, 0.25, 0], ["C", "8f", 0.0834, 0.2499, 0.5001]], "relaxed_in": "r²SCAN", "starting_structure": "a calculated one from the Open Quantum Materials Database"}, "ground_state": {"method": "r²SCAN", "program": "our DFT code", "energy_above_hull_meV_per_atom": 0, "magnetic_order": "none"}, "run_times": {"this_property": ["Our DFT code, r²SCAN single point with Bader charges (24 atoms, 243 k-points): 27 s on 16 vCPUs (AMD EPYC)."]}}